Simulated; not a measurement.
{"formula": "Rb3Cu8S6", "space_group": "C2/m", "property": "relaxed structure and formation energy", "method": {"name": "r²SCAN", "program": "dft", "known_error": "On compounds other than oxides and halides in our tests, it missed measured formation enthalpies by 0.06 eV per atom and volumes by 1.6% on average. Its competing phases and elements may have used any of our builds. Put on one zero, their energies agreed within 0.13 meV per atom in nine of ten, but about one magnetic run in fifty ended in another state."}, "notes": ["The hull is built from a list of measured and predicted phases of these elements, in the same method. Most of those were relaxed by a learned potential and then loosely by DFT, which in a few left the potential's cell as it was.", "In our tests the cohesive energies of 22 transition metals missed by 0.4 eV per atom on average, and a compound carries its elements' errors in proportion.", "The states at the Fermi level are averaged over about 0.1 eV.", "A label such as Rb1 counts that element's sites, in the structure's order.", "The formation energy is relative to bcc Rb, fcc Cu and orthorhombic S₈.", "Our list of phases has no other structure of this formula, so none was compared."], "values": {"formation_energy_eV_per_atom": -0.608, "energy_above_hull_meV_per_atom": 27, "cohesive_energy_eV_per_atom": 3.62, "band_gap_eV": 0.0, "states_at_fermi_level_per_eV_per_atom": 0.34, "unenhanced_sommerfeld_coefficient_mJ_per_K2_per_mol_of_atoms": 0.8, "density_g_per_cm3": 4.87, "volume_Å3_per_atom": 19.2, "magnetic_order": "none", "dimensions_of_bonding": 3, "is_polar": false, "nearest_neighbours_Å": {"Cu–S": 2.2, "Rb–S": 3.3}, "neighbours": {"Rb1": "8 S (4 at 3.44 and 4 at 3.46 Å) [RbS₈ cube]", "Rb2": "7 S (6 at 3.30 to 3.35 and 1 at 3.83 Å), 7 Cu at 3.76 to 3.95 Å and 3 Rb (1 at 3.79 and 2 at 3.86 Å)", "Cu1": "3 S (2 at 2.33 and 1 at 2.35 Å) and 7 Cu at 2.60 to 2.87 Å", "Cu2": "4 S (3 at 2.37 and 1 at 2.44 Å) and 4 Cu (2 at 2.66 and 2 at 2.89 Å) [CuS₄ tetrahedron, angles 105 to 115°]", "Cu3": "4 S (1 at 2.20, 1 at 2.29 and 2 at 2.73 Å) and 5 Cu (1 at 2.52, 2 at 2.60 and 2 at 2.66 Å) [CuS₄ tetrahedron, uneven bonds, angles 90 to 127°]", "Cu4": "3 S (1 at 2.25 and 2 at 2.35 Å) and 5 Cu (1 at 2.52, 2 at 2.68 and 2 at 2.87 Å) [1 more S at 3.16 Å]", "S1": "6 Cu (3 at 2.35, 1 at 2.44 and 2 at 2.73 Å) and 3 Rb (2 at 3.33 and 1 at 3.83 Å)", "S2": "4 Cu (1 at 2.20 and 3 at 2.37 Å) and 4 Rb (2 at 3.30 and 2 at 3.46 Å)", "S3": "4 Cu (1 at 2.25, 1 at 2.29 and 2 at 2.33 Å) and 4 Rb (2 at 3.35 and 2 at 3.44 Å)"}, "shortest_distances_of_other_pairs_Å": {"Rb–Cu": 3.6}, "lowest_mixture_of_other_formulas": [{"formula": "RbCu3S2", "space_group": "P-3m1", "share_of_atoms": 0.706, "formation_energy_eV_per_atom": -0.607, "structure_is_by_analogy": true}, {"formula": "RbCu2S2", "space_group": "I4/mmm", "share_of_atoms": 0.294, "formation_energy_eV_per_atom": -0.7, "structure_is_by_analogy": true}], "energy_above_that_mixture_meV_per_atom": 27}, "measured": ["Measured at an unlisted temperature: a = 17.840 Å, b = 3.865 Å, c = 10.011 Å and β = 104.91° (Zeitschrift für Naturforschung B 34, 675, 1979; COD 7221196). The relaxed volume is 2.1% smaller. In the measured cell, the relaxed fractional coordinates put every atom within 0.29 Å of its measured place. One Cu atom's 4 nearest Cu in the measured crystal lie at a mean of 2.69 Å, and in the relaxed one the same atoms lie at a mean of 2.78 Å. Either the calculation or the measurement may be at fault, since published coordinates are often much less sure than the cell.", "Measured: band gap 0 eV (metallic, no gap).", "Measured: volume 19.62 Å³/atom (diffraction)."], "structure": {"cell": {"a": 17.852, "b": 3.86, "c": 9.955, "beta": 107.93}, "sites": [["Rb", "2a", 0, 0, 0], ["Rb", "4i", 0.1923, 0, 0.2999], ["Cu", "4i", 0.0159, 0, 0.6393], ["Cu", "4i", 0.1968, 0, 0.9119], ["Cu", "4i", 0.405, 0, 0.2061], ["Cu", "4i", 0.4125, 0, 0.4627], ["S", "4i", 0.1497, 0, 0.6538], ["S", "4i", 0.3361, 0, 0.9805], ["S", "4i", 0.4609, 0, 0.6999]], "relaxed_in": "r²SCAN", "before_relaxation": {"source": "a measured one from the Crystallography Open Database", "space_group": "C2/m", "cell": {"a": 17.84, "b": 3.865, "c": 10.011, "beta": 104.91}, "sites": [["Rb", "2a", 0, 0, 0], ["Rb", "4i", 0.1895, 0, 0.3018], ["Cu", "4i", 0.0187, 0, 0.6464], ["Cu", "4i", 0.2043, 0, 0.9404], ["Cu", "4i", 0.3911, 0, 0.2144], ["Cu", "4i", 0.4122, 0, 0.4751], ["S", "4i", 0.1513, 0, 0.6413], ["S", "4i", 0.342, 0, 0.9861], ["S", "4i", 0.466, 0, 0.7048]]}}, "notes_on_the_results": {"notes": ["DFT reaches this structure both by itself and after a learned potential has taken the relaxation's first steps. No distortion of lower symmetry was looked for, except any that an order of spins or orbitals brings, so the crystal may be unstable against one.", "Through its 3 to 4 S, each Cu shares edges with 1 to 5 Cu, and corners with 6 to 11 Cu (Cu–S–Cu 70 to 130°). That count leaves out Rb.", "The relaxed crystal is itself among the listed phases, one from the Materials Project, and the Materials Project or the COD lists a sample in its space group.", "No lower state came from starting with parallel spins. The first, coarse run had moments, which died in the relaxation."]}, "run_times": {"relaxation_and_ground_state": ["r²SCAN single point, 2 runs (17 atoms, 36 k-points, spin-polarised): 19 to 22 s each on 4 vCPUs (AMD EPYC).", "r²SCAN single point, 4 runs (17 atoms): from 8 s (108 k-points, light settings) to 19 s (300 k-points) on 16 vCPUs (AMD EPYC), summing to 51 s.", "r²SCAN relaxation, 3 runs (17 atoms): from 15 s (60 k-points, 7 steps) to 40 s (120 k-points, spin-polarised, 5 steps) on 16 vCPUs (AMD EPYC), summing to 93 s.", "r²SCAN single point with band energies (17 atoms, 160 k-points, bands at 225 k-points): 36 s on 16 vCPUs (AMD EPYC).", "Together these used 51 vCPU-minutes."]}}